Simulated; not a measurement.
{"formula": "Ge2TeS2", "space_group": "Cc", "property": "band gap", "method": {"name": "HSE06, without phonons or spin–orbit coupling, but for the values that name the coupling", "program": "dft", "known_error": "In our tests on 150 semiconductors to which it gave 1 to 4 eV, HSE06 missed the measured gap by 0.3 eV on average, and was up to about 1 eV too narrow in ionic ones."}, "notes": ["HSE06's band edges were sought on its k-mesh, at points where the ground state's bands lie at or near their edges, and where its own levels pointed to a narrower gap. So a place that symmetry doesn't fix is usually taken from those bands, and is only rough.", "The change that spin–orbit coupling makes to the gap is from HSE06 made self-consistent with it.", "In our tests on 16 gaps under 4 eV, HSE06 with the coupling was 0.2 eV narrower than measured on average, and it can be 1 eV narrower in an ionic crystal.", "Coordinates of k are in the reciprocal axes of the conventional cell."], "structure": {"cell": {"a": 9.668, "b": 14.206, "c": 6.706, "beta": 135.03}, "sites": [["Ge", "4a", 0, 0.0596, 0], ["Ge", "4a", 0.229, 0.2313, 0.1463], ["Te", "4a", 0.3291, 0.4151, -0.0218], ["S", "4a", 0.3203, 0.0742, 0.2941], ["S", "4a", 0.4578, 0.2965, 0.6099]], "relaxed_in": "r²SCAN+rVV10", "starting_structure": "a calculated one from the Alexandria database"}, "values": {"band_gap_eV": 1.9, "gap_type": "indirect", "valence_top_at": "zone-boundary point k = (0, 1, 0)", "conduction_bottom_at": "near k = (0.19, 0.08, −0.5)", "least_direct_gap_eV": 2.24, "least_direct_gap_at": "near k = (0.59, 0.34, −0.13)", "band_gap_with_spin_orbit_eV": 1.82, "least_direct_gap_with_spin_orbit_eV": 2.18}, "ground_state": {"method": "r²SCAN+rVV10", "program": "dft", "energy_above_hull_meV_per_atom": 159, "band_gap_eV": 1.44, "band_gap_with_spin_orbit_eV": 1.37, "magnetic_order": "none"}, "run_times": {"this_property": ["HSE06 single point with band energies, 2 runs (10 atoms): 23 s (16 k-points, bands at 2 k-points) and 44 s (48 k-points, bands at 6 k-points) on 16 vCPUs (AMD EPYC).", "HSE06+SOC single point with band energies (10 atoms, 16 k-points, bands at 2 k-points): 2.6 min on 16 vCPUs (AMD EPYC).", "Together these used 59 vCPU-minutes."]}}